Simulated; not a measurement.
{"formula": "YScO3", "space_group": "P6_3cm", "property": "refractive index and optical absorption", "method": {"name": "r²SCAN by independent particles, moved to HSE06's gap, without excitons, local fields, phonons or spin–orbit coupling", "program": "dft", "known_error": "In our tests on 54 crystals with direct gaps over 1.2 eV, it missed the refractive index measured below the gap by 3% on average, while Abbe numbers were about a quarter too high, and absorption near the edge was often only half the measured."}, "notes": ["The remaining notes are on the crystal's structure and ground state.", "The gap in r²SCAN is typically 20 to 30% too narrow, by our tests."], "caution": "The crystal's structure or ground state is in some doubt; see the notes after the results.", "values": {"refractive_index_at_long_wavelengths": 1.92, "electronic_permittivity": 3.7, "refractive_index_at_589_nm": 1.95, "refractive_index_at_589_nm_by_polarisation": {"across c": 1.94, "along c": 1.98}, "birefringence_at_long_wavelengths": 0.033, "birefringence_at_589_nm": 0.036, "abbe_number": 43, "onset_of_direct_absorption_at_1_per_μm_eV": 5.69, "onset_above_band_gap_eV": 0.81, "onset_of_direct_absorption_at_10_per_μm_eV": 6.55, "direct_absorption_at_589_nm_per_μm": 0, "efficiency_of_an_ideal_solar_cell_0.5_μm_thick_by_direct_absorption_percent": 0.0}, "structure": {"cell": {"a": 6.168, "c": 12.178}, "sites": [["Y", "2a", 0, 0, 0], ["Y", "4b", "1/3", "2/3", 0.0382], ["Sc", "6c", 0.3337, 0, 0.2726], ["O", "2a", 0, 0, 0.2979], ["O", "4b", "1/3", "2/3", 0.2532], ["O", "6c", 0.3081, 0, 0.105], ["O", "6c", 0.3588, 0, 0.4392]], "relaxed_in": "r²SCAN", "starting_structure": "a calculated one from the Materials Project"}, "ground_state": {"method": "r²SCAN", "program": "dft", "energy_above_hull_meV_per_atom": 24, "magnetic_order": "none"}, "notes_on_the_results": {"notes": ["Every transition is moved up by 1.20 eV, which makes the least direct gap 4.87 eV, as in HSE06. That is also its band gap.", "The transition across r²SCAN's least direct gap, at Γ, is weak: its Kane energy 2|p|²/m is 0.02 eV, as a mean over polarisations (0.03 across c and 0.00 along c). That is summed over the 4 transitions within about 0.03 eV of the lowest. The first transition at that point whose mean Kane energy is 1 eV or more lies 1.26 eV higher.", "Direct absorption that is under 1 per μm, but can still matter in a thick piece, begins at the least direct gap of 4.87 eV.", "Some polarisation reaches 1 per μm at 5.66 eV, and at 5.83 eV all of them do, a spread of 0.16 eV. By axis, it is first reached at 5.66 eV across c and 5.83 eV along c.", "Up to 12 eV, the mean ε₂, smoothed, has peaks of 5.8 at 8.2 eV, 6.0 at 10.4 eV and 5.5 at 11.5 eV.", "The onsets share the error of HSE06's gap. In our tests on crystals other than halides to which it gave 4 to 6 eV, HSE06 missed 14 measured band gaps by 0.4 eV on average, nearly always too narrow, and 28 edges of absorption by as much, either way.", "The remaining notes are on the crystal's structure and ground state.", "Another structure of this formula, one from the Materials Project in space group Pnma, lies 9 meV per atom below the crystal."]}, "run_times": {"this_property": ["HSE06 single point with band energies (30 atoms, 18 k-points, bands at 3 k-points): 37 s on 16 vCPUs (AMD EPYC).", "r²SCAN single point with independent-particle optics, 2 runs (30 atoms, 75 k-points): 31 s (1 k-point for the optics, 111 empty bands) and 13 min (148 empty bands) on 4 vCPUs (AMD EPYC).", "Together these used 66 vCPU-minutes."]}}